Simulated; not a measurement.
{"material": "I-4 Ni₃P(110) on P4₂/mnm RuO₂(110)", "family": "joints between two conductors", "design": {"substrate": "RuO2", "film": "Ni3P", "fit": 1}, "method": "One abrupt interface between two stoichiometric slabs in vacuum, at 0 K, with the film strained to the substrate. Indices are on the axes of each space group's standard setting. Each crystal was relaxed beforehand in r²SCAN+rVV10 in VASP. The learned potential PET-MAD ranked its faces and endings, and with D3 chose the arrangement, and but for magnetic metals and some other magnets set the film's thinning and inner displacements and each slab's far face, which DFT holds as they are. r²SCAN+rVV10 in our DFT code (PAW, 480 eV, dipole correction) relaxed up to 6 Å on each side of the interface, and the same atoms of each slab alone, for up to three pairs of endings. The values are those of the pair with the highest work of separation less the cost of its two cuts, which is the potential's less what the bare slabs gain in DFT.", "check_against_measurements": {"summary": "The works were compared with published values for 30 pairs. The 6 pairs of solid elements, whose values rest on estimated surface energies, were 0.27 J/m² off (root mean square), but the 24 of a metal on a carbide, nitride or boride, mostly measured as liquid drops and then raised by 28% (the median by which the solid metals' calculated surface energies exceed their liquids' measured surface tensions), were 1.3 J/m² too high on average, and their differences hardly beat predicting none (1.15 against 1.26 J/m²). The work functions of 41 faces, nearly all of elements, were 0.31 eV off, and 0.11 eV too low on average. Works between other compounds, and the distance, are unchecked. About a fifth of the library was added after this comparison: most of its magnets, ordered alloys and semimetals, every crystal of over 24 atoms, and those with Pr, Nd or a noble gas.", "properties": {"work of separation": {"bar": "missed, with an error in a change of 1.18 J/m², against a bar of 0.45 and 1.44 for predicting no change", "least_change_taken_as_resolved": "1.45 J/m²"}, "contact potential": {"bar": "missed, with an error in a change of 0.41 eV, against a bar of 0.30 and 0.82 for predicting no change", "least_change_taken_as_resolved": "0.45 eV"}}}, "warnings": ["Nothing tests how far the two crystals would react in time, or whether this interface could be grown. Other faces, endings or oxygen contents can give very different values."], "substrate": {"formula": "RuO2", "space_group": "P4_2/mnm", "lattice_lengths_A": [4.469, 4.469, 3.11], "face": "(110)", "cells_in_the_ending": 1, "outer_planes_before_relaxing": "O, Ru₂O₂ at 1.2 Å, O at 2.5 Å", "on_the_relaxed_bare_face": "each element's outermost atom lies at a depth of 0.0 Å for O and 1.1 Å for Ru", "bare_work_function_eV": 5.49}, "film": {"formula": "Ni3P", "space_group": "I-4", "lattice_lengths_A": [8.844, 8.844, 4.317], "face": "(110)", "cells_in_the_ending": 1, "outer_planes_before_relaxing": "Ni₂, NiP at 0.4 Å, P at 1.0 Å, Ni at 1.3 Å", "on_the_relaxed_bare_face": "each element's outermost atom lies at a depth of 0.0 Å for Ni and 0.1 Å for P", "note": "The lattice lengths are the unstrained crystal's, and the bare levels the strained film's.", "bare_work_function_eV": 4.88}, "fit": "3 cells of Ni₃P(110) on 4 of RuO₂(110), with [1-1-3] along [1-12], in 78.6 Å² and 192 atoms; the film is strained by −0.5% and −2.4% in the plane and +1.9% along its normal", "values": {"work_of_separation_J_per_m2": 1.61, "shortest_distance_across_A": 1.69, "contact_potential_eV": -0.61}, "standard_errors": {}, "definitions": {"work_of_separation_J_per_m2": "The energy to part the interface into two relaxed slabs, with the film still strained.", "shortest_distance_across_A": "The shortest distance between an atom of the substrate and one of the film.", "contact_potential_eV": "The film's work function less the substrate's, on the bare faces that join."}, "search": ["the learned potential PET-MAD, with D3's dispersion, relaxed 32 placings, and has a work of separation of 1.70 J/m² for this one", "RuO₂ ends, before relaxing and in one cell of its face, in O, Ru₂O₂ at 1.2 Å, O at 2.5 Å", "Ni₃P ends, before relaxing and in one cell of its face, in Ni₂, NiP at 0.4 Å, P at 1.0 Å, Ni at 1.3 Å"], "other_endings": [], "bonding": "shortest distance across 1.69 Å (P–O, the film's atom first); contacts within 1.17 times their covalent radii and 0.7 Å of both atoms' shortest: P–O 1.3 per nm² at 1.69 Å, Ni–O 10.2 per nm² at 1.86–2.05 Å, P–Ru 1.3 per nm² at 2.50 Å, Ni–Ru 5.1 per nm² at 2.64–3.15 Å", "structure": {"cell_A": [[6.22, 6.32, 0.0], [-6.22, 6.32, 0.0], [0.0, 0.0, 38.4]], "symbols": "O Ru Ru O O O O Ru Ru O O O O Ru Ru O O O O Ru Ru O O O O Ru Ru O O O O Ru Ru O O O O Ru Ru O O O O Ru Ru O O O O Ru Ru O O O O Ru Ru O O O O Ru Ru O O O O Ru Ru O O O O Ru Ru O O O O Ru Ru O O O O Ru Ru O O O O Ru Ru O O O Ni Ni P Ni P Ni Ni Ni Ni Ni Ni P Ni P Ni Ni Ni Ni P Ni P Ni Ni Ni Ni Ni Ni P Ni P Ni Ni Ni Ni P Ni P Ni Ni Ni Ni Ni Ni P Ni P Ni Ni Ni Ni P Ni P Ni Ni Ni Ni Ni Ni P Ni P Ni Ni Ni Ni P Ni P Ni Ni Ni Ni Ni Ni P Ni P Ni Ni Ni Ni P Ni P Ni Ni Ni Ni Ni Ni P Ni P Ni Ni", "substrate_atoms": 96, "positions_from_the_learned_potential_A": [[-3.11, 6.32, 7.08], [3.11, 3.16, 8.35], [-1.56, 6.32, 8.17], [-1.55, 8.28, 8.2], [-1.55, 10.68, 8.2], [-3.11, 6.32, 9.46], [3.11, 3.16, 10.21], [-3.11, 6.32, 11.4], [-1.56, 9.48, 11.43], [4.67, 5.1, 11.41], [-1.55, 7.54, 11.41], [-3.11, 9.48, 12.65], [-3.11, 6.32, 13.35], [-3.11, 9.48, 14.55], [-1.56, 6.32, 14.61], [-1.55, 8.26, 14.58], [-1.55, 10.7, 14.58], [-3.12, 6.33, 15.85], [-3.11, 9.47, 16.45], [-3.12, 6.31, 17.83], [-1.57, 9.51, 17.62], [4.71, 5.11, 17.67], [-1.58, 7.55, 17.92], [3.16, 3.38, 18.84], [-0.0, 0.0, 7.08], [0.0, 3.16, 8.35], [-4.67, 6.32, 8.17], [1.56, 1.96, 8.2], [1.56, 4.36, 8.2], [-6.22, 6.32, 9.46], [-0.0, 3.16, 10.21], [0.0, 0.0, 11.4], [1.55, 3.16, 11.43], [1.56, 5.1, 11.41], [-4.66, 7.54, 11.41], [-0.0, 3.16, 12.65], [0.0, 0.0, 13.35], [-0.0, 3.16, 14.56], [-4.66, 6.32, 14.59], [1.56, 1.94, 14.56], [1.55, 4.38, 14.57], [-6.2, 6.32, 15.81], [0.01, 3.16, 16.48], [-6.2, 6.34, 17.77], [1.58, 3.19, 17.67], [1.57, 5.1, 17.71], [-4.65, 7.55, 17.84], [0.04, 3.27, 18.9], [-0.0, 6.32, 7.08], [0.0, 9.48, 8.35], [1.55, 6.32, 8.17], [1.56, 8.28, 8.2], [1.56, 10.68, 8.2], [0.0, 6.32, 9.46], [-0.0, 9.48, 10.21], [0.0, 6.32, 11.4], [1.55, 9.48, 11.43], [-4.66, 5.1, 11.41], [1.56, 7.54, 11.41], [-0.0, 9.48, 12.65], [0.0, 6.32, 13.35], [0.01, 9.48, 14.58], [1.55, 6.32, 14.59], [1.55, 8.25, 14.57], [1.56, 10.7, 14.58], [-0.01, 6.33, 15.85], [0.05, 9.45, 16.51], [-0.01, 6.27, 17.82], [1.57, 9.42, 17.76], [-4.66, 5.05, 18.01], [1.55, 7.49, 17.98], [-0.13, 9.39, 19.08], [3.11, 6.32, 7.08], [-3.11, 3.16, 8.35], [4.66, 6.32, 8.17], [-1.55, 1.96, 8.2], [-1.55, 4.36, 8.2], [3.11, 6.32, 9.46], [3.11, 9.48, 10.21], [3.11, 6.32, 11.4], [-1.56, 3.16, 11.43], [-1.55, 5.1, 11.41], [4.67, 7.54, 11.41], [3.11, 9.48, 12.65], [3.11, 6.32, 13.35], [3.1, 9.48, 14.58], [4.67, 6.32, 14.59], [-1.56, 1.94, 14.58], [-1.56, 4.38, 14.59], [3.11, 6.34, 15.81], [3.07, 9.45, 16.52], [3.15, 6.3, 17.73], [-1.56, 3.13, 17.68], [-1.6, 5.08, 17.77], [4.7, 7.52, 17.71], [3.16, 9.22, 18.92], [-2.96, 8.0, 31.32], [-5.36, 7.04, 31.29], [-3.6, 5.88, 31.15], [-1.43, 1.76, 31.02], [-0.88, 3.85, 30.67], [0.95, 2.75, 30.18], [-2.72, 9.11, 29.2], [-3.99, 7.03, 29.17], [-0.13, 0.72, 28.83], [-1.37, 2.83, 28.7], [1.26, 2.78, 27.81], [-3.1, 6.06, 27.47], [-2.68, 8.16, 26.85], [-0.42, 3.81, 26.93], [-4.84, 7.06, 26.53], [-1.03, 1.7, 26.49], [-3.07, 5.92, 25.19], [0.76, 2.85, 25.18], [-3.67, 8.03, 24.75], [-1.4, 3.99, 24.8], [-1.01, 1.86, 24.23], [-5.38, 7.0, 23.91], [-2.69, 7.05, 23.01], [2.26, 2.86, 22.86], [-0.1, 2.85, 22.57], [4.75, 7.03, 22.45], [-4.9, 6.96, 21.59], [-3.08, 8.11, 21.13], [-2.61, 6.05, 20.57], [-0.45, 1.6, 20.78], [1.3, 2.77, 20.34], [-1.09, 3.81, 20.38], [-2.96, 3.78, 31.32], [0.86, 9.15, 31.29], [2.62, 7.99, 31.15], [-1.43, 10.18, 31.02], [5.34, 5.96, 30.67], [0.95, 11.17, 30.18], [-2.72, 4.9, 29.2], [2.23, 9.14, 29.17], [-0.13, 9.15, 28.83], [4.85, 4.93, 28.7], [1.26, 11.2, 27.81], [3.12, 8.17, 27.47], [-2.68, 3.95, 26.85], [5.8, 5.91, 26.93], [1.38, 9.17, 26.53], [-1.03, 10.12, 26.49], [3.14, 8.01, 25.17], [0.74, 11.26, 25.17], [-3.68, 3.81, 24.78], [4.8, 6.04, 24.79], [-0.99, 10.27, 24.1], [0.86, 9.1, 23.86], [-2.73, 2.84, 22.99], [-3.98, 5.0, 22.95], [-0.07, 11.32, 22.45], [-1.27, 9.11, 22.19], [1.28, 9.18, 21.52], [-3.18, 4.06, 21.16], [3.52, 8.2, 20.51], [-0.35, 10.25, 20.5], [-4.85, 5.22, 19.94], [5.09, 5.96, 20.2], [3.26, 5.89, 31.32], [0.86, 4.94, 31.29], [2.62, 3.78, 31.15], [-1.43, 5.97, 31.02], [-0.88, 8.06, 30.67], [0.95, 6.96, 30.18], [3.5, 7.01, 29.2], [2.23, 4.92, 29.17], [-0.13, 4.94, 28.83], [-1.37, 7.04, 28.7], [1.26, 6.99, 27.81], [3.12, 3.96, 27.47], [3.54, 6.06, 26.85], [-0.42, 8.02, 26.93], [1.38, 4.95, 26.53], [-1.03, 5.91, 26.49], [3.16, 3.82, 25.15], [0.76, 7.06, 25.17], [2.55, 5.91, 24.72], [-1.39, 8.22, 24.78], [-0.96, 6.11, 24.17], [0.86, 4.89, 23.87], [3.52, 4.91, 22.92], [2.22, 7.07, 22.85], [-0.09, 7.06, 22.33], [-1.38, 4.93, 22.44], [1.25, 4.94, 21.53], [3.04, 6.07, 21.04], [3.54, 3.97, 20.57], [-0.39, 5.88, 20.49], [1.41, 6.93, 19.87], [-1.17, 7.82, 19.9]], "relaxed_positions_A": [[-3.11, 6.32, 7.08], [3.11, 3.16, 8.35], [-1.56, 6.32, 8.17], [-1.55, 8.28, 8.2], [-1.55, 10.68, 8.2], [-3.11, 6.32, 9.46], [3.11, 3.16, 10.21], [-3.11, 6.32, 11.4], [-1.56, 9.48, 11.43], [4.67, 5.1, 11.41], [-1.55, 7.54, 11.41], [-3.11, 9.48, 12.65], [-3.11, 6.32, 13.35], [-3.11, 9.47, 14.54], [-1.56, 6.31, 14.62], [-1.55, 8.24, 14.58], [-1.55, 10.7, 14.58], [-3.13, 6.32, 15.86], [-3.12, 9.48, 16.43], [-3.11, 6.33, 17.81], [-1.57, 9.54, 17.6], [4.71, 5.11, 17.63], [-1.58, 7.59, 17.91], [3.15, 3.4, 18.8], [-0.0, 0.0, 7.08], [0.0, 3.16, 8.35], [-4.67, 6.32, 8.17], [1.56, 1.96, 8.2], [1.56, 4.36, 8.2], [-6.22, 6.32, 9.46], [-0.0, 3.16, 10.21], [0.0, 0.0, 11.4], [1.55, 3.16, 11.43], [1.56, 5.1, 11.41], [-4.66, 7.54, 11.41], [0.0, 3.16, 12.65], [0.0, 0.0, 13.35], [-0.0, 3.15, 14.55], [-4.66, 6.32, 14.6], [1.56, 1.93, 14.56], [1.55, 4.38, 14.56], [-6.2, 6.32, 15.82], [0.01, 3.16, 16.46], [-6.2, 6.35, 17.76], [1.57, 3.2, 17.64], [1.57, 5.11, 17.72], [-4.64, 7.57, 17.83], [0.04, 3.26, 18.89], [-0.0, 6.32, 7.08], [0.0, 9.48, 8.35], [1.55, 6.32, 8.17], [1.56, 8.28, 8.2], [1.56, 10.68, 8.2], [0.0, 6.32, 9.46], [-0.0, 9.48, 10.21], [0.0, 6.32, 11.4], [1.55, 9.48, 11.43], [-4.66, 5.1, 11.41], [1.56, 7.54, 11.41], [0.0, 9.48, 12.65], [0.0, 6.32, 13.35], [0.01, 9.47, 14.56], [1.54, 6.31, 14.61], [1.55, 8.24, 14.58], [1.56, 10.7, 14.58], [-0.01, 6.32, 15.86], [0.06, 9.45, 16.49], [-0.01, 6.28, 17.88], [1.58, 9.43, 17.76], [-4.66, 5.06, 18.0], [1.56, 7.5, 18.0], [-0.13, 9.41, 19.04], [3.11, 6.32, 7.08], [-3.11, 3.16, 8.35], [4.66, 6.32, 8.17], [-1.55, 1.96, 8.2], [-1.55, 4.36, 8.2], [3.11, 6.32, 9.46], [3.11, 9.48, 10.21], [3.11, 6.32, 11.4], [-1.56, 3.16, 11.43], [-1.55, 5.1, 11.41], [4.67, 7.54, 11.41], [3.11, 9.48, 12.65], [3.11, 6.32, 13.35], [3.1, 9.47, 14.57], [4.67, 6.31, 14.59], [-1.56, 1.93, 14.58], [-1.56, 4.38, 14.58], [3.1, 6.33, 15.81], [3.08, 9.46, 16.5], [3.15, 6.31, 17.73], [-1.56, 3.15, 17.66], [-1.6, 5.07, 17.74], [4.7, 7.55, 17.69], [3.17, 9.24, 18.9], [-2.96, 8.0, 31.34], [-5.37, 7.05, 31.31], [-3.6, 5.89, 31.17], [-1.44, 1.76, 31.04], [-0.89, 3.86, 30.69], [0.94, 2.75, 30.2], [-2.73, 9.12, 29.22], [-3.99, 7.04, 29.19], [-0.13, 0.73, 28.85], [-1.37, 2.83, 28.72], [1.25, 2.78, 27.83], [-3.1, 6.07, 27.49], [-2.68, 8.17, 26.88], [-0.43, 3.82, 26.95], [-4.85, 7.07, 26.55], [-1.04, 1.7, 26.51], [-3.07, 5.93, 25.19], [0.75, 2.86, 25.19], [-3.67, 8.04, 24.75], [-1.4, 4.0, 24.82], [-1.01, 1.85, 24.24], [-5.39, 7.01, 23.9], [-2.67, 7.07, 23.01], [2.25, 2.86, 22.85], [-0.11, 2.85, 22.57], [4.71, 7.04, 22.44], [-4.86, 6.94, 21.58], [-3.08, 8.12, 21.12], [-2.56, 6.05, 20.61], [-0.44, 1.58, 20.8], [1.27, 2.75, 20.32], [-1.06, 3.83, 20.39], [-2.96, 3.79, 31.34], [0.85, 9.16, 31.31], [2.62, 8.0, 31.17], [-1.44, 10.19, 31.04], [5.33, 5.96, 30.69], [0.94, 11.18, 30.2], [-2.73, 4.91, 29.22], [2.23, 9.14, 29.19], [-0.13, 9.16, 28.85], [4.85, 4.94, 28.72], [1.25, 11.21, 27.83], [3.12, 8.18, 27.49], [-2.68, 3.96, 26.88], [5.79, 5.92, 26.95], [1.37, 9.17, 26.55], [-1.04, 10.13, 26.51], [3.14, 8.01, 25.17], [0.73, 11.26, 25.17], [-3.68, 3.81, 24.79], [4.8, 6.04, 24.8], [-1.0, 10.27, 24.11], [0.85, 9.09, 23.86], [-2.75, 2.85, 23.0], [-3.99, 5.01, 22.95], [-0.1, 11.33, 22.45], [-1.27, 9.13, 22.18], [1.27, 9.2, 21.53], [-3.17, 4.06, 21.16], [3.54, 8.23, 20.51], [-0.33, 10.28, 20.48], [-4.81, 5.2, 19.96], [5.09, 5.96, 20.18], [3.26, 5.9, 31.34], [0.85, 4.94, 31.31], [2.62, 3.78, 31.17], [-1.44, 5.98, 31.04], [-0.89, 8.07, 30.69], [0.94, 6.97, 30.2], [3.5, 7.01, 29.22], [2.23, 4.93, 29.19], [-0.13, 4.94, 28.85], [-1.37, 7.05, 28.72], [1.25, 7.0, 27.83], [3.12, 3.96, 27.49], [3.54, 6.07, 26.88], [-0.43, 8.03, 26.95], [1.37, 4.96, 26.55], [-1.04, 5.92, 26.51], [3.16, 3.82, 25.16], [0.75, 7.05, 25.18], [2.55, 5.91, 24.72], [-1.39, 8.22, 24.79], [-0.95, 6.12, 24.16], [0.86, 4.9, 23.85], [3.5, 4.91, 22.91], [2.18, 7.07, 22.84], [-0.12, 7.04, 22.21], [-1.38, 4.92, 22.46], [1.23, 4.94, 21.49], [3.05, 6.08, 21.03], [3.52, 3.96, 20.54], [-0.36, 5.87, 20.32], [1.44, 7.07, 19.94], [-1.18, 7.86, 19.88]], "largest_force_eV_per_A": 0.053}, "run_times": ["structure search with the learned potential PET-MAD and D3 (192 atoms): 403 s on 16 vCPUs (AMD EPYC).", "r²SCAN+rVV10 relaxation of a slab in our DFT code, 3 runs (96 to 192 atoms): 47 to 358 s each on 16 vCPUs (AMD EPYC).", "r²SCAN+rVV10 single point of a slab in our DFT code, 3 runs (96 to 192 atoms): 79 to 697 s each on 16 vCPUs (AMD EPYC, Intel Xeon)."]}